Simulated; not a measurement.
{"formula": "In2Se2S", "space_group": "C2/m", "property": "shifts of the vibrations at Γ with pressure", "method": {"name": "harmonic modes at Γ, from force constants by displacements in r²SCAN+rVV10, in cells with 2% less and more volume, with the shape and atoms relaxed", "program": "The DFT code, with our own scripts for the modes and their slopes", "known_error": "In our tests on 14 insulators without moments, half of 62 measured slopes, all under 10 cm⁻¹ per GPa, were met within 0.4, and nine in ten within 1.1."}, "notes": ["A Grüneisen parameter is −d ln ν/d ln V, and a slope is that times the frequency over the bulk modulus, both at zero pressure and 0 K.", "Under 50 cm⁻¹ neither a Grüneisen parameter nor a slope counts as a value, since a small error in the forces can change them much.", "In our tests, two codes' Grüneisen parameters differed by up to 0.15 for lines above 170 cm⁻¹, and mostly by up to 0.4 for those from 90 to 150, and none under 90 was compared. For a line near 90 cm⁻¹ that pressure softens fast, they were −5.9 and −4.4.", "Polar modes are taken at their transverse frequencies.", "The cell's angles change too, so the axes' changes needn't add up to the volume's.", "The remaining notes are on the crystal's structure and ground state.", "The gap in r²SCAN+rVV10 is typically 20 to 30% too narrow, by our tests."], "caution": "The crystal's structure or ground state is in some doubt; see the notes after the results.", "structure": {"cell": {"a": 20.118, "b": 3.967, "c": 6.797, "beta": 88.14}, "sites": [["In", "4i", 0.1189, 0, 0.4444], ["In", "4i", 0.3357, 0, -0.0011], ["Se", "4i", 0.1009, 0, 0.8141], ["Se", "4i", 0.4396, 0, 0.7226], ["S", "4i", 0.2209, 0, 0.2099]], "relaxed_in": "r²SCAN+rVV10", "starting_structure": "a calculated one from the Alexandria database"}, "values": {"highest_mode_slope_cm-1_per_GPa": -6.1, "highest_mode_gruneisen_parameter": -0.36, "least_gruneisen_parameter_of_modes_from_50_cm-1": -1.0, "modes": [{"frequency_cm-1": 23, "symmetry": "Ag", "allowed_in": "Raman", "gruneisen_parameter": null, "slope_cm-1_per_GPa": null, "kinetic_energy_and_motion": "In 56%, Se 41%"}, {"frequency_cm-1": 37, "symmetry": "Bg", "allowed_in": "Raman", "gruneisen_parameter": null, "slope_cm-1_per_GPa": null, "kinetic_energy_and_motion": "In 60%, Se 37%"}, {"frequency_cm-1": 56, "symmetry": "Bg", "allowed_in": "Raman", "gruneisen_parameter": 0.0, "slope_cm-1_per_GPa": 0.0, "kinetic_energy_and_motion": "In 65%, Se 33%"}, {"frequency_cm-1": 58, "symmetry": "Ag", "allowed_in": "Raman", "gruneisen_parameter": -0.2, "slope_cm-1_per_GPa": -0.7, "kinetic_energy_and_motion": "In 72%, Se 24%"}, {"frequency_cm-1": 60, "symmetry": "Au", "allowed_in": "infrared", "gruneisen_parameter": 0.1, "slope_cm-1_per_GPa": 0.4, "kinetic_energy_and_motion": "In 67%, Se 30%"}, {"frequency_cm-1": 62, "symmetry": "Bu", "allowed_in": "infrared", "gruneisen_parameter": -0.4, "slope_cm-1_per_GPa": -1.4, "kinetic_energy_and_motion": "In 60%, Se 34%"}, {"frequency_cm-1": 82, "symmetry": "Ag", "allowed_in": "Raman", "gruneisen_parameter": 1.3, "slope_cm-1_per_GPa": 5.5, "kinetic_energy_and_motion": "Se 54%, In 43%"}, {"frequency_cm-1": 85, "symmetry": "Ag", "allowed_in": "Raman", "gruneisen_parameter": 0.4, "slope_cm-1_per_GPa": 2.0, "kinetic_energy_and_motion": "In 56%, Se 44%"}, {"frequency_cm-1": 105, "symmetry": "Au", "allowed_in": "infrared", "gruneisen_parameter": -0.9, "slope_cm-1_per_GPa": -5.0, "kinetic_energy_and_motion": "S 81%, Se 18%; stretches In–S"}, {"frequency_cm-1": 106, "symmetry": "Bg", "allowed_in": "Raman", "gruneisen_parameter": -1.0, "slope_cm-1_per_GPa": -5.8, "kinetic_energy_and_motion": "S 76%, Se 23%; stretches In–S"}, {"frequency_cm-1": 112, "symmetry": "Bu", "allowed_in": "infrared", "gruneisen_parameter": 0.3, "slope_cm-1_per_GPa": 1.9, "kinetic_energy_and_motion": "Se 61%, In 37%"}, {"frequency_cm-1": 137, "symmetry": "Bu", "allowed_in": "infrared", "gruneisen_parameter": 1.2, "slope_cm-1_per_GPa": 9.0, "kinetic_energy_and_motion": "Se 51%, In 43%; stretches In–Se"}, {"frequency_cm-1": 138, "symmetry": "Ag", "allowed_in": "Raman", "gruneisen_parameter": 1.7, "slope_cm-1_per_GPa": 12.2, "kinetic_energy_and_motion": "Se 65%, In 31%; stretches In–Se"}, {"frequency_cm-1": 158, "symmetry": "Au", "allowed_in": "infrared", "gruneisen_parameter": 0.4, "slope_cm-1_per_GPa": 3.1, "kinetic_energy_and_motion": "Se 50%, In 44%; stretches In–Se"}, {"frequency_cm-1": 165, "symmetry": "Bu", "allowed_in": "infrared", "gruneisen_parameter": 0.7, "slope_cm-1_per_GPa": 6.4, "kinetic_energy_and_motion": "Se 45%, In 38%, S 17%"}, {"frequency_cm-1": 167, "symmetry": "Bg", "allowed_in": "Raman", "gruneisen_parameter": 0.4, "slope_cm-1_per_GPa": 3.4, "kinetic_energy_and_motion": "Se 44%, In 38%, S 18%; stretches In–Se"}, {"frequency_cm-1": 180, "symmetry": "Ag", "allowed_in": "Raman", "gruneisen_parameter": 0.48, "slope_cm-1_per_GPa": 4.6, "kinetic_energy_and_motion": "In 45%, Se 34%, S 21%; stretches In–Se"}, {"frequency_cm-1": 198, "symmetry": "Ag", "allowed_in": "Raman", "gruneisen_parameter": 0.24, "slope_cm-1_per_GPa": 2.5, "kinetic_energy_and_motion": "Se 65%, In 27%; stretches In–Se"}, {"frequency_cm-1": 199, "symmetry": "Bu", "allowed_in": "infrared", "gruneisen_parameter": -0.23, "slope_cm-1_per_GPa": -2.4, "kinetic_energy_and_motion": "S 53%, In 36%; stretches In–S"}, {"frequency_cm-1": 201, "symmetry": "Bg", "allowed_in": "Raman", "gruneisen_parameter": 0.26, "slope_cm-1_per_GPa": 2.8, "kinetic_energy_and_motion": "Se 65%, In 35%; stretches In–Se"}, {"frequency_cm-1": 202, "symmetry": "Au", "allowed_in": "infrared", "gruneisen_parameter": 0.31, "slope_cm-1_per_GPa": 3.2, "kinetic_energy_and_motion": "Se 65%, In 34%; stretches In–Se"}, {"frequency_cm-1": 203, "symmetry": "Bu", "allowed_in": "infrared", "gruneisen_parameter": 0.3, "slope_cm-1_per_GPa": 3.2, "kinetic_energy_and_motion": "Se 71%, In 26%; stretches In–Se"}, {"frequency_cm-1": 222, "symmetry": "Ag", "allowed_in": "Raman", "gruneisen_parameter": 0.17, "slope_cm-1_per_GPa": 1.9, "kinetic_energy_and_motion": "S 45%, In 35%, Se 20%; stretches In–S and In–Se"}, {"frequency_cm-1": 239, "symmetry": "Bu", "allowed_in": "infrared", "gruneisen_parameter": 0.06, "slope_cm-1_per_GPa": 0.7, "kinetic_energy_and_motion": "Se 49%, In 39%; stretches In–Se"}, {"frequency_cm-1": 243, "symmetry": "Ag", "allowed_in": "Raman", "gruneisen_parameter": 0.21, "slope_cm-1_per_GPa": 2.7, "kinetic_energy_and_motion": "Se 53%, In 30%, S 17%; stretches In–Se"}, {"frequency_cm-1": 295, "symmetry": "Bu", "allowed_in": "infrared", "gruneisen_parameter": -0.22, "slope_cm-1_per_GPa": -3.4, "kinetic_energy_and_motion": "S 85%; stretches In–S"}, {"frequency_cm-1": 321, "symmetry": "Ag", "allowed_in": "Raman", "gruneisen_parameter": -0.36, "slope_cm-1_per_GPa": -6.1, "kinetic_energy_and_motion": "S 93%; stretches In–S"}], "bulk_modulus_GPa": 19, "percent_change_of_axes_for_1_percent_of_volume": {"a": 0.67, "b": 0.11, "c": 0.23}}, "ground_state": {"method": "r²SCAN+rVV10", "program": "dft", "energy_above_hull_meV_per_atom": 45, "magnetic_order": "none"}, "notes_on_the_results": {"notes": ["A separate calculation of its harmonic spectrum, by frozen waves, found no imaginary mode at its own wavevectors.", "The remaining notes are on the crystal's structure and ground state.", "The crystal's relaxation moved far from the starting structure."]}, "run_times": {"this_property": ["r²SCAN+rVV10 relaxation in a fixed cell, 9 runs (10 atoms, 144 k-points): from 14 s (3 steps) to 26 s (6 steps) on 16 vCPUs (AMD EPYC), summing to 3.0 min.", "r²SCAN+rVV10 finite-difference Γ-point phonons with their ground state, 3 runs (10 atoms, 60 k-points): 52 s to 2.4 min each on 16 vCPUs, summing to 5.6 min.", "Together these used 2.3 vCPU-hours."]}}